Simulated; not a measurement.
{"formula": "Fe2Ni6Rh", "space_group": "C2/m", "property": "magnetic ground state among collinear orders", "method": {"name": "r²SCAN", "program": "dft", "known_error": "On metals of V to Ni other than oxides and halides in our tests, it told rightly whether a magnet has a net moment or is an antiferromagnet in 82 of 96, made strong magnets' net moments 14% too large on average, and gave moments to 13 of 22 that have no magnetic order. Its competing phases and elements may have used any of our builds. Put on one zero, their energies agreed within 0.13 meV per atom in nine of ten, but about one magnetic run in fifty ended in another state."}, "notes": ["The moments are spins alone, and a site's is that within a sphere whose radius is about 0.4 of its atom's shortest bond.", "A label such as Ni1 counts that element's sites, in the structure's order.", "Moments that are too large can reverse the polarisation's sign, as they do in iron.", "r²SCAN puts the magnetic metals Cr, Fe and Co too low in energy beside many of their compounds, so one that has been made can seem unstable, most of all where that element is among its competing phases.", "In our tests r²SCAN made most magnetic metals' net moments too large, a few by over half. A weak moment can be several times too large, and even a large one may not be real."], "caution": "Some of these results are doubtful; see the notes after them.", "values": {"magnetic_order": "ferromagnetic", "kind_of_order_is_decided_in_this_method": true, "net_moment_μB_per_formula_unit": 11.26, "magnetisation_T": 1.29, "site_moments_μB": {"Fe": 3.14, "Ni1": 0.8, "Ni2": 0.83, "Ni3": 0.8, "Rh": 0.79}, "spin_polarisation_at_fermi_level_percent": -62, "list_of_orders": [{"order": "parallel spins", "energy_meV_per_magnetic_atom": 0}, {"order": "spins opposed in none of the Fe–Fe pairs at 3.55 Å, none at 3.66 Å, all at 4.24 Å and none at 4.38 Å", "energy_meV_per_magnetic_atom": 52}, {"order": "spins opposed in none of the Fe–Fe pairs at 3.55 Å, all at 3.66 Å, none at 4.24 Å and none at 4.38 Å", "energy_meV_per_magnetic_atom": 59}, {"order": "spins opposed in none of the Fe–Fe pairs at 3.55 Å, half at 3.66 Å, half at 4.24 Å and half at 4.38 Å", "energy_meV_per_magnetic_atom": 65}, {"order": "spins opposed in all of the Fe–Fe pairs at 3.55 Å, none at 3.66 Å, half at 4.24 Å and half at 4.38 Å", "energy_meV_per_magnetic_atom": 108}]}, "structure": {"cell": {"a": 8.013, "b": 3.548, "c": 7.552, "beta": 109.14}, "sites": [["Fe", "4i", 0.3276, 0, 0.7699], ["Ni", "4i", 0.0005, 0, 0.6616], ["Ni", "4i", 0.3344, 0, 0.1152], ["Ni", "4i", 0.3349, 0, 0.4475], ["Rh", "2a", 0, 0, 0]], "relaxed_in": "r²SCAN", "starting_structure": "a calculated one from the Alexandria database"}, "ground_state": {"method": "r²SCAN", "program": "dft", "energy_above_hull_meV_per_atom": 38}, "notes_on_the_results": {"notes": ["By their coarse meshes of k-points, the list's energies can be several meV off.", "The polarisation is averaged over about 0.1 eV, and is negative since it favours the minority spin.", "This is the lowest state found from 15 collinear starts. The list's distances and energies, per Fe or Ni atom, are from rougher runs with fewer k-points, on the structure relaxed from parallel spins. With the two compared states relaxed and with the full k-points, the best other state lies 52 meV per Fe or Ni atom higher. The list leaves out further states, from +92 up.", "The ground state leaves out spin–orbit coupling, which is strong on Rh, and can change or remove the moments, and with them the order and any gap."]}}